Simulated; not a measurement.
{"formula": "La3Pt4", "space_group": "R-3", "property": "pair of antisites", "of": {"defect": "La and Pt on each other's sites", "charge": 0}, "method": {"name": "r²SCAN supercell, relaxed in a fixed cell", "program": "dft", "known_error": "It wasn't checked against measurement; in our tests larger cells changed it by up to 0.52 eV, and may change it by more where the two atoms aren't neighbours or leave their sites."}, "notes": ["An element's sites are numbered in the order in which the structure lists them.", "The values leave out spin–orbit coupling."], "values": {"energy_to_exchange_two_nearby_atoms_eV": null}, "structure": {"cell": {"a": 13.935, "c": 5.828}, "sites": [["La", "18f", 0.0419, 0.2085, 0.2413], ["Pt", "3a", 0, 0, 0], ["Pt", "3b", 0, 0, 0.5], ["Pt", "18f", 0.0545, 0.4452, 0.3876]], "relaxed_in": "r²SCAN", "starting_structure": "a calculated one from the Materials Project"}, "ground_state": {"method": "r²SCAN", "program": "dft", "energy_above_hull_meV_per_atom": 0, "magnetic_order": "none"}, "notes_on_the_results": {"notes": ["Its energy isn't settled. A pair that lies 0.49 eV above the cheapest fails a check. Of the 27 atoms over 5.1 Å away, it moves 3 by more than the 0.5 Å that is allowed. The largest such move is Pt's 0.90 Å, so the supercell may be too small for it, or the crystal unstable. In a supercell of 56 atoms that repeats every 11.2 Å, the calculation gave 3.42 eV for the exchange of La–Pt3 (3.22 Å). A lone swap's energy in this crystal may be very different, so nothing here counts as a value. La–Pt2 (3.06 Å), La–Pt3 (2.95 Å), La–Pt1 (3.01 Å), La–Pt3 (2.93 Å), La–Pt3 (3.16 Å), La–Pt3 (3.33 Å) and La–Pt3 (3.20 Å) don't count, since on relaxing one of the two atoms goes back to its own site. But the exchange of La–Pt2 (3.06 Å) then leaves another defect, with an atom of Pt 2.3 Å from the nearest Pt site. That takes only about 2.0 eV, on the relaxation's k-points and with no further check, so the crystal may disorder more easily than its swap suggests."]}, "run_times": {"this_property": ["The learned potential PET-OMat, relaxations of a supercell with an antisite pair, 2 runs (56 atoms): 43 s (8 defect positions) and 76 s (4 defect positions) on 16 vCPUs.", "r²SCAN relaxation in a fixed cell, 13 runs (56 atoms, 3×3×3 k-mesh): from 2.4 min (8 steps) to 14 min (13 steps) on 16 vCPUs, summing to 98 min.", "r²SCAN single point, 25 runs: from 2.3 min (56 atoms, 3×3×3 k-mesh, spin-polarised) to 17 min (56 atoms, 162 k-points) on 16 vCPUs, summing to 2.8 h.", "r²SCAN single point (14 atoms, 108 k-points): 39 s on 4 vCPUs (Intel Xeon).", "Together these used 72 vCPU-hours.", "Its runs, timed or not, include those on the perfect crystal."]}}